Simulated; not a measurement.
{"formula": "La6Mg22Al", "space_group": "Fm-3m", "property": "optical response and colour of a metal", "method": {"name": "r²SCAN", "program": "dft", "known_error": "In our tests on 21 metals, its reflectance near 633 nm missed the measured one by 4 percentage points in the median, but by 19 to 28 in copper, TiN and AuAl₂, and in an earlier test by 38 in VN."}, "notes": ["The spectrum is that of independent particles, without local fields or spin–orbit coupling. The free electrons' damping isn't calculated, but taken as 0.1 eV. The transitions between bands are smeared by 0.1 eV, and their lifetimes, which would smooth peaks and dips, are left out.", "A reflectance is a flat surface's at normal incidence, and the colour is that of its mirror reflection in daylight. They and ε are means over polarisations. The film is free-standing and has that mean ε, and the sunlight is AM1.5G. The sphere is far smaller than the wavelength, and a value for a range is a mean over photon energy. The dip is the lowest clear local minimum from 390 to 750 nm, and its place is only rough.", "r²SCAN misplaces the f levels of La, so the transitions from or to them are unreliable.", "The lowest plasmon is taken as the first energy at which ε₁ rises through zero with an ε₂ under 2, or under 5 if that zero is sharp. The strongest peak of energy loss can lie far higher. Over 8 eV ε₁ often grazes zero, so the plasmon can be many eV wide, and another zero could have counted. Its energy hasn't been tested against measurement."], "values": {"unscreened_plasma_energy_of_free_electrons_eV": 2.02, "lowest_plasmon_eV": 10.84, "interband_onset_eV": null, "reflectance_percent": {"450 nm": 60, "550 nm": 69, "633 nm": 73, "650 nm": 73}, "permittivity_at_633_nm": {"ε1": -16, "ε2": 18}, "dip_in_reflectance": {"wavelength_nm": 460, "reflectance_percent": 59}, "interband_ε2": {"0.5 eV": 77, "0.75 eV": 70, "1 eV": 54, "1.25 eV": 48, "1.5 eV": 40, "2 eV": 17, "3 eV": 11, "5 eV": 2.9}, "plasmonic_quality_−ε1/ε2_at_633_nm": 0.92, "colour_CIELAB": {"L*": 87, "a*": -1, "b*": 7, "C*": 7}, "sunlight_absorbed_by_an_opaque_piece_percent": 30, "daylight_through_a_10_nm_film_percent": 26, "absorption_of_a_small_sphere_in_water_um2_per_um3": {"400 to 700 nm": 17, "700 to 1350 nm": 3.2}, "mean_interband_ε2_from_800_to_2500_nm": 57}, "structure": {"cell": {"a": 14.513}, "sites": [["La", "24e", 0.3001, 0, 0], ["Mg", "24d", 0, 0.25, 0.25], ["Mg", "32f", 0.1193, 0.1193, 0.1193], ["Mg", "32f", 0.3275, 0.3275, 0.3275], ["Al", "4a", 0, 0, 0]], "relaxed_in": "r²SCAN", "starting_structure": "a calculated one from the Materials Project"}, "ground_state": {"method": "r²SCAN", "program": "dft", "energy_above_hull_meV_per_atom": 49, "magnetic_order": "none"}, "notes_on_the_results": {"notes": ["The mean ε₁ first rises through zero at 0.47 eV, but with an ε₂ of 83 that is too damped to count as a plasmon. The lowest zero that is sharp, or has little loss, is the plasmon at 10.84 eV.", "The mean ε₂ of the transitions between bands is already over 1 at 0.3 eV, the lowest energy that is looked at, so no onset is given. A clear window, in which it stays under 1 just above the plasmon, is looked for only where the plasmon lies under 5 eV.", "The absorption of a small sphere of it in water has no strong, clear peak between 0.5 and 5 eV, but rises to 170 μm² per μm³ by 5 eV. The sphere's plasmon needs ε₁ near −3.5 and a small ε₂."]}, "run_times": {"this_property": ["r²SCAN single point with independent-particle optics (29 atoms, 5×5×5 k-mesh, 281 empty bands): 26 min on 16 vCPUs (AMD EPYC)."]}}